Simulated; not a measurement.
{"formula": "NaBi", "space_group": "P4/mmm", "property": "relaxed structure and formation energy", "method": {"name": "r²SCAN+rVV10", "program": "dft", "known_error": "On compounds with a large volume per atom in our tests, it missed measured formation enthalpies by 0.06 eV per atom and volumes by 1.7% on average. Its competing phases and elements may have used one too. Put on one zero, their energies agreed within 0.13 meV per atom in nine of ten, but about one magnetic run in fifty ended in another state."}, "notes": ["A learned potential took the relaxation's first steps, and DFT finished it. No distortion of lower symmetry was looked for, except any that an order of spins or orbitals brings, so the crystal may be unstable against one.", "The values with spin–orbit coupling rest on a further run, with no atom moved. All the others leave it out.", "The hull is built from a list of measured and predicted phases of these elements, in the same method. Most of those were relaxed by a learned potential and then loosely by DFT, which in a few left the potential's cell as it was.", "Without spin–orbit coupling, which lowers free atoms of Tl, Pb, Bi and Po, the cohesive energy is too high.", "The states at the Fermi level are averaged over about 0.1 eV.", "The formation energy is relative to bcc Na and rhombohedral Bi."], "caution": "Some of these results are doubtful; see the notes after them.", "values": {"formation_energy_eV_per_atom": -0.387, "energy_above_hull_meV_per_atom": 0, "cohesive_energy_eV_per_atom": 2.23, "band_gap_eV": 0.0, "states_at_fermi_level_per_eV_per_atom": 0.32, "unenhanced_sommerfeld_coefficient_mJ_per_K2_per_mol_of_atoms": 0.76, "density_g_per_cm3": 6.95, "volume_Å3_per_atom": 27.73, "magnetic_order": "none", "formation_energy_with_spin_orbit_eV_per_atom": -0.392, "band_gap_with_spin_orbit_eV": 0.0, "states_at_fermi_level_with_spin_orbit_per_eV_per_atom": 0.28, "dimensions_of_bonding": 3, "is_polar": false, "nearest_neighbours_Å": {"Bi–Bi": 3.39, "Na–Na": 3.39}, "neighbours": {"Na": "4 Na at 3.39 Å and 8 Bi at 3.40 Å [cuboctahedron]", "Bi": "4 Bi at 3.39 Å and 8 Na at 3.40 Å"}, "lowest_mixture_of_other_formulas": [{"formula": "Na4Bi3", "space_group": "Immm", "share_of_atoms": 0.875, "formation_energy_eV_per_atom": -0.386, "structure_is_from": "Alexandria"}, {"formula": "Bi", "share_of_atoms": 0.125}], "energy_above_that_mixture_meV_per_atom": -50}, "measured": ["The measured electron–phonon coupling is 0.62, by McMillan's formula from the critical temperature, on a sample quenched from the melt and annealed (Kushwaha et al., arXiv:1403.3869, 2014).", "The measured superconducting critical temperature is 2.15 K, by heat capacity, on a sample quenched from the melt and annealed (Kushwaha et al., arXiv:1403.3869, 2014).", "The measured voltage against the metal of its Na atoms is about 0.67 V, between Bi and NaBi, on inserting sodium, by electrochemical cycling (quoted by Colbin et al., Dalton Transactions, 2022).", "Measured: band gap 0 eV (L1_0, a metal, no gap).", "Measured: density 6.65 g/cm³ (X-ray).", "Measured: formation enthalpy -15.6 kcal/mol (298 K).", "Measured: formation enthalpy -63.5 kJ/mol (powder)."], "structure": {"cell": {"a": 3.388, "c": 4.833}, "sites": [["Na", "1a", 0, 0, 0], ["Bi", "1d", 0.5, 0.5, 0.5]], "relaxed_in": "r²SCAN+rVV10", "before_relaxation": {"source": "a calculated one from the Materials Project", "space_group": "P4/mmm", "cell": {"a": 3.405, "c": 4.867}, "sites": [["Na", "1a", 0, 0, 0], ["Bi", "1d", 0.5, 0.5, 0.5]]}}, "notes_on_the_results": {"notes": ["Learned potentials relaxed some other structures of this formula and put them higher, and DFT didn't calculate them, so one may still be lower. The nearest is in space group P2_1/c, and is estimated to lie about 45 meV per atom higher.", "The relaxed crystal is itself among the listed phases, one from the Materials Project, and the Materials Project or the COD lists a sample in its space group.", "No moments survive from a start with parallel spins."]}, "run_times": {"relaxation_and_ground_state": ["r²SCAN+rVV10 single point, 3 runs (2 atoms): from 4 s (150 k-points, spin-polarised) to 6 s (972 k-points, light settings) on 4 vCPUs (AMD EPYC), summing to 16 s.", "r²SCAN+rVV10 relaxation (2 atoms, 1,694 k-points, 4 steps): 12 s on 4 vCPUs (AMD EPYC).", "r²SCAN+rVV10 relaxation (2 atoms, 3,872 k-points, 4 steps): 9 s on 16 vCPUs (AMD EPYC).", "r²SCAN+rVV10 single point with band energies (2 atoms, 768 k-points, bands at 333 k-points): 6 s on 4 vCPUs (AMD EPYC).", "r²SCAN+rVV10 single point with density of states (2 atoms, 2,744 k-points): 11 s on 4 vCPUs (AMD EPYC).", "r²SCAN+rVV10+SOC single point with density of states (2 atoms, 2,744 k-points): 9 s on 16 vCPUs (AMD EPYC).", "Together these used 7.8 vCPU-minutes."]}}